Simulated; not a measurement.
{"formula": "Cr2O3", "space_group": "R-3c", "property": "the electronic and static permittivities, Born charges and optical vibrations at Γ", "method": {"name": "the dielectric response, starting from the crystal as relaxed in r²SCAN0", "program": "our DFT code", "run_in": "PBEsol+U", "as_run": ["Perturbation theory here doesn't take r²SCAN0 with spin, so the crystal was relaxed again in PBEsol+U, with a U of 2.8 eV on Cr. Its cell is then 1.0% larger, and its gap on the k-mesh is 2.66 eV."], "in_general": "Perturbation theory gives the electronic permittivity and Born charges, without dispersion corrections. Where it can't take the ground state's functional, the crystal is relaxed in another. Harmonic vibrations give the ions' part. Against measurements, r²SCAN's electronic permittivity was typically 5% off (HSE06's 2%), at worst 31% high or 66% low, and the top frequency 3%. Across 120 crystals, r²SCAN's static permittivity was typically 4% off below 20, and 21% above. Our DFT code gives the electrons' response and force constants. A repeat uses VASP. Our own scripts take slopes where VASP gives only forces or Berry phases, impose symmetry and sum rules, find the modes, and apply Gonze and Lee's formulas.", "caveats": ["In our tests on other crystals, without a U, PBEsol's electronic permittivity was typically 10% above measurement, and more at narrow gaps."]}, "notes": ["Perturbation theory here doesn't take r²SCAN0 with spin, so the crystal was relaxed again in PBEsol+U, with a U of 2.8 eV on Cr. Its cell is then 1.0% larger, and its gap on the k-mesh is 2.66 eV. In our tests on other crystals, without a U, PBEsol's electronic permittivity was typically 10% above measurement, and more at narrow gaps.", "Our DFT code calculated the response to a field and the vibrations at Γ by perturbation theory in PBEsol+U, for the relaxed crystal, in its magnetic order."], "structure": {"cell": {"a": 4.942, "c": 13.542}, "sites": [["Cr", "12c", 0, 0, 0.1523], ["O", "18e", 0.3049, 0, 0.25]], "relaxed_in": "r²SCAN0", "starting_structure": "a measured one from the Crystallography Open Database"}, "values": {"electronic_permittivity": 6.67, "static_permittivity": 11.2, "refractive_index": 2.582, "birefringence": 0.07, "lowest_optical_vibration_at_Γ_in_cm⁻¹": 257, "highest_vibration_at_Γ_without_the_longitudinal_shift_in_cm⁻¹": 658, "highest_vibration_at_Γ_with_the_longitudinal_shift_in_cm⁻¹": 710}, "notes_on_the_results": {"notes": ["Electronic permittivity ε∞, with the ions held: 6.55 in the plane of a and b and 6.91 along c, with a mean of 6.67. Well below the gap and above the vibrations, the mean gives a refractive index of 2.582, and the birefringence is 0.070, with the higher index for a field along c.", "Born charges in e, as means over directions: Cr +3.06, O −2.04 (principal values −2.81, −2.34 and −0.97).", "Static permittivity, with the ions free and the cell held: 10.6 in the plane of a and b and 12.4 along c, with a mean of 11.2. Of the 4.51 that the ions add to the mean, 2.01 comes from the vibration at 532 cm⁻¹ (kinetic energy 80% O and 20% Cr), 1.51 from that at 530 cm⁻¹ (82% O and 18% Cr) and 0.64 from that at 609 cm⁻¹ (89% O and 11% Cr). The lowest vibration that adds 0.1 or more is at 403 cm⁻¹ (87% O and 13% Cr), and adds 0.33. The polar vibrations' mean frequency, weighted by what each adds and taken over inverse squares, is 526 cm⁻¹.", "Optical vibrations at Γ, without the longitudinal shift, run from 257 to 658 cm⁻¹, and number 27. The lowest one's kinetic energy is 94% Cr, and the highest one's 100% O. With the field that a long polar wave brings, the highest frequency in any direction is 710 cm⁻¹, and that vibration's kinetic energy is 72% O and 28% Cr."]}, "run_times": {"this_calculation": ["Our DFT code, PBEsol+U single point, 2 runs (10 atoms, spin-polarised): 9 s (100 k-points) and 26 s (432 k-points) on 4 vCPUs (Intel Xeon).", "Our DFT code, PBEsol+U relaxation (10 atoms, 100 k-points, spin-polarised, 5 steps): 28 s on 4 vCPUs (Intel Xeon).", "Our DFT code, PBEsol+U single point with band energies, 3 runs (10 atoms, 432 k-points, spin-polarised): from 26 s (bands at 31 k-points) to 34 s (bands at 92 k-points) on 4 vCPUs (Intel Xeon), summing to 87 s.", "Our DFT code, PBEsol+U DFPT Γ-point phonons, permittivity and Born charges with their ground state (10 atoms, 196 k-points, spin-polarised): 2.8 min on 16 vCPUs (AMD EPYC).", "Together these used 54 vCPU-minutes."]}}